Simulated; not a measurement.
{"formula": "SrPt2Al3", "space_group": "C2/m", "property": "relaxed structure and formation energy", "method": {"name": "r²SCAN", "program": "our DFT code", "known_error": "On alloys and other crystals with few anions or none in our tests, it missed measured formation enthalpies by 0.05 eV per atom and volumes by 1.5% on average. Its competing phases and elements may have used any of our builds. Put on one zero, their energies agreed within 0.13 meV per atom in nine of ten, but about one magnetic run in fifty ended in another state."}, "notes": ["A learned potential took the relaxation's first steps, and DFT finished it. No distortion of lower symmetry was looked for, except any that an order of spins or orbitals brings, so the crystal may be unstable against one.", "The values with spin–orbit coupling rest on a further run, with no atom moved. All the others leave it out. In our tests on six compounds, our DFT code and VASP differed by 0.01 eV per atom on average in the coupling's effect on the formation energy.", "The hull is built from a list of measured and predicted phases of these elements, in the same method. Most of those were relaxed by a learned potential and then loosely by DFT, which in a few left the potential's cell as it was.", "In our tests the cohesive energies of 22 transition metals missed by 0.4 eV per atom on average, and a compound carries its elements' errors in proportion.", "The states at the Fermi level are averaged over about 0.1 eV.", "A label such as Sr1 counts that element's sites, in the structure's order.", "The formation energy is relative to fcc Sr (ferromagnetic in r²SCAN, unlike the real metal; the moments lower that metal by about 8 meV per Sr atom), fcc Pt and fcc Al.", "Our list of phases has no other structure of this formula, so none was compared."], "values": {"formation_energy_eV_per_atom": -0.964, "energy_above_hull_meV_per_atom": 43, "cohesive_energy_eV_per_atom": 4.95, "band_gap_eV": 0.0, "states_at_fermi_level_per_eV_per_atom": 0.32, "unenhanced_sommerfeld_coefficient_mJ_per_K2_per_mol_of_atoms": 0.76, "density_g_per_cm3": 8.1, "volume_Å3_per_atom": 19.08, "magnetic_order": "none", "formation_energy_with_spin_orbit_eV_per_atom": -0.949, "band_gap_with_spin_orbit_eV": 0.0, "states_at_fermi_level_with_spin_orbit_per_eV_per_atom": 0.34, "dimensions_of_bonding": 3, "is_polar": false, "nearest_neighbours_Å": {"Pt–Al": 2.44, "Sr–Pt": 3.11, "Sr–Al": 3.24}, "neighbours": {"Sr1": "6 Pt (2 at 3.11 and 4 at 3.27 Å) and 10 Al (4 at 3.32, 2 at 3.52 and 4 at 3.70 Å)", "Sr2": "11 Al at 3.24 to 3.60 Å and 6 Pt (4 at 3.27 and 2 at 3.34 Å)", "Pt1": "6 Al (2 at 2.59 and 4 at 2.64 Å) and 3 Sr (1 at 3.11 and 2 at 3.27 Å)", "Pt2": "7 Al at 2.44 to 2.63 Å, 1 Pt at 2.98 Å and 2 Sr at 3.34 Å", "Pt3": "5 Al at 2.59 to 2.71 Å, 1 Pt at 2.98 Å and 4 Sr at 3.27 Å", "Al1": "4 Pt (2 at 2.51 and 2 at 2.69 Å), 4 Al at 2.79 Å and 4 Sr at 3.56 Å", "Al2": "4 Pt (2 at 2.59 and 2 at 2.63 Å), 5 Al (1 at 2.74, 2 at 2.79 and 2 at 3.20 Å) and 3 Sr (1 at 3.24, 1 at 3.52 and 1 at 3.53 Å)", "Al3 and Al5": "4 Pt at 2.44 to 2.66 Å, 5 Al at 2.74 to 3.20 Å and 3 Sr at 3.32 to 3.59 Å", "Al4": "4 Pt (3 at 2.64 and 1 at 2.71 Å), 3 Al (1 at 2.75 and 2 at 3.17 Å) and 5 Sr (2 at 3.35, 1 at 3.60 and 2 at 3.70 Å)"}, "lowest_mixture_of_other_formulas": [{"formula": "Sr4Pt9Al13", "space_group": "P-6m2", "share_of_atoms": 0.867, "formation_energy_eV_per_atom": -1.025, "structure_is_by_analogy": true}, {"formula": "SrPtAl2", "space_group": "Cmcm", "share_of_atoms": 0.133, "formation_energy_eV_per_atom": -0.888, "structure_is_by_analogy": true}], "energy_above_that_mixture_meV_per_atom": 43}, "structure": {"cell": {"a": 16.612, "b": 4.235, "c": 10.231, "beta": 107.34}, "sites": [["Sr", "2a", 0, 0, 0], ["Sr", "4i", 0.1591, 0, 0.7095], ["Pt", "4i", 0.1949, 0, 0.1308], ["Pt", "4i", 0.3611, 0, 0.5503], ["Pt", "4i", 0.4748, 0, 0.2277], ["Al", "2d", 0, 0.5, 0.5], ["Al", "4i", 0.0445, 0, 0.3587], ["Al", "4i", 0.215, 0, 0.3965], ["Al", "4i", 0.3242, 0, 0.0305], ["Al", "4i", 0.3689, 0, 0.792]], "relaxed_in": "r²SCAN", "before_relaxation": {"source": "a calculated one from the Alexandria database", "space_group": "C2/m", "cell": {"a": 16.701, "b": 4.253, "c": 10.287, "beta": 107.05}, "sites": [["Sr", "2a", 0, 0, 0], ["Sr", "4i", 0.1591, 0, 0.7084], ["Pt", "4i", 0.1953, 0, 0.1309], ["Pt", "4i", 0.3608, 0, 0.5493], ["Pt", "4i", 0.4745, 0, 0.227], ["Al", "2d", 0, 0.5, 0.5], ["Al", "4i", 0.0446, 0, 0.3555], ["Al", "4i", 0.2147, 0, 0.3967], ["Al", "4i", 0.3249, 0, 0.0324], ["Al", "4i", 0.3702, 0, 0.7931]]}}, "notes_on_the_results": {"notes": ["The relaxed crystal is itself among the listed phases, one from Alexandria.", "No lower state came from starting with parallel spins."]}, "run_times": {"relaxation_and_ground_state": ["The learned potential PET-MAD, first guess at the structure, which DFT may not use (18 atoms): 11 s on 4 vCPUs (AMD EPYC).", "Our DFT code, r²SCAN single point (18 atoms, 36 k-points, spin-polarised): 25 s on 4 vCPUs (AMD EPYC).", "Our DFT code, r²SCAN single point, 4 runs (18 atoms): from 10 s (120 k-points, light settings) to 16 s (288 k-points) on 16 vCPUs, summing to 53 s.", "Our DFT code, r²SCAN relaxation (18 atoms, 120 k-points, 6 steps): 22 s on 16 vCPUs (AMD EPYC).", "Our DFT code, r²SCAN single point with band energies (18 atoms, 144 k-points, bands at 229 k-points): 39 s on 16 vCPUs (AMD EPYC).", "Our DFT code, r²SCAN single point with density of states (18 atoms, 60 k-points, 480-point k-mesh for the density of states): 17 s on 16 vCPUs (AMD EPYC).", "Our DFT code, r²SCAN+SOC single point with density of states (18 atoms, 60 k-points, 480-point k-mesh for the density of states): 64 s on 16 vCPUs (AMD EPYC).", "Together these used 54 vCPU-minutes."]}}